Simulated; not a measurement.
{"formula": "Cs3As2", "space_group": "C2/c", "property": "plasma frequency and Fermi velocity", "method": {"name": "r²SCAN+rVV10", "program": "The DFT code and BoltzTraP2 26.3.1", "known_error": "In our tests on 28 metals, its plasma frequencies missed the measured ones by 13% in the median and were mostly too high, most of all in the magnets Fe and FeSn, at 1.7 and 2.6 times the measured."}, "notes": ["BoltzTraP2 interpolated the bands from 391 irreducible k-points. The sums over the Fermi surface are at 300 K, without spin–orbit coupling. The plasma frequency is Drude's, unscreened. All electrons are taken to have one mean free path λ, which isn't calculated. Correlations that make electrons heavier are left out.", "These are the figures of the magnetic order that is given, and can change much with that order."], "caution": "The crystal's structure or ground state is in some doubt; see the notes after the results.", "structure": {"cell": {"a": 9.262, "b": 9.45, "c": 9.452, "beta": 103.75}, "sites": [["Cs", "4e", 0, 0.1685, 0.25], ["Cs", "8f", 0.2098, 0.4575, 0.981], ["As", "8f", 0.0846, 0.2105, 0.6728]], "relaxed_in": "r²SCAN+rVV10", "starting_structure": "a calculated one, made by putting other elements into a structure from the Materials Project or the Crystallography Open Database and relaxing it with the learned potential PET-OMat"}, "values": {"plasma_frequency_eV": 0.82, "rms_fermi_velocity_1e5_m_per_s": 1.56, "resistivity_times_mean_free_path_1e-16_ohm_m2": 121, "lowest_plasma_frequency_eV": 0.64, "highest_plasma_frequency_eV": 1.08, "resistivity_times_mean_free_path_along_best_axis_1e-16_ohm_m2": 76.7, "resistivity_times_mean_free_path_along_worst_axis_1e-16_ohm_m2": 175, "spin_polarisation_of_current_percent": -100}, "ground_state": {"method": "r²SCAN+rVV10", "program": "dft", "energy_above_hull_meV_per_atom": 2, "magnetic_order": "ferromagnetic", "kind_of_order_is_decided_in_this_method": false}, "notes_on_the_results": {"notes": ["The plasma frequency is 1.08 eV at 13° from c, 0.67 along b and 0.64 at 13° from the normal to the bc plane, with a root mean square of 0.82.", "The resistivity times λ is 76.7 × 10⁻¹⁶ Ω m² at 13° from c, 167 along b and 175 at 13° from the normal to the bc plane, with a harmonic mean of 121.", "The mean plasma frequency is 0.01 eV for the majority spin and 0.82 eV for the minority spin, which add in squares. In these sums the two spins have 0.00 and 0.42 states per eV and atom. With one relaxation time, the current's spin polarisation is 100%, in favour of the minority spin.", "The remaining notes are on the crystal's structure and ground state.", "DFT often gives a metal weak moments that the real one lacks, so this one's may not be real."]}, "run_times": {"this_property": ["r²SCAN+rVV10 single point with band energies, 5 runs (10 atoms, 252 k-points, spin-polarised): from 67 s (bands at 160 k-points) to 1.9 min (bands at 320 k-points) on 16 vCPUs (Intel Xeon), summing to 7.2 min.", "BoltzTraP2, band interpolation and Boltzmann transport, 3 runs (10 atoms, 7 bands): from 3 s (57 irreducible k-points) to 4 s (391 irreducible k-points) on 4 vCPUs (AMD EPYC), summing to 10 s.", "Together these used 1.9 vCPU-hours."]}}